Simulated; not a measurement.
{"formula": "MoAl5", "space_group": "P6_322", "property": "core-level binding energy in X-ray photoemission", "of": {"line": "Mo 3d5/2"}, "method": {"name": "HSE06 without the valence electrons' spin–orbit coupling, with a core electron lifted to the Fermi level on one atom in a supercell of 36 atoms, and the valence electrons relaxed (ΔSCF)", "program": "dft", "known_error": "In our tests without moments, this calculation in HSE06 put 15 measured lines of elements past Ti too low by 0.4 to 2.8 eV, so only differences between one element's crystals should be set against measurements."}, "notes": ["The energies are the calculation's own, with no measured line to set their scale. In the supercell, the DFT code's search for a lower state of the electrons was off. Satellites, vibrations and surfaces are left out."], "values": {"binding_energy_from_the_fermi_level_eV": 226.14, "counted_from": "the Fermi level"}, "structure": {"cell": {"a": 4.872, "c": 8.835}, "sites": [["Mo", "2c", "1/3", "2/3", 0.25], ["Al", "2b", 0, 0, 0.25], ["Al", "2d", "1/3", "2/3", 0.75], ["Al", "6g", 0.6626, 0, 0]], "relaxed_in": "r²SCAN", "starting_structure": "a measured one from the Crystallography Open Database"}, "ground_state": {"method": "r²SCAN", "program": "dft", "energy_above_hull_meV_per_atom": 0, "magnetic_order": "none"}, "notes_on_the_results": {"notes": ["The same calculation in plain r²SCAN gives 227.69 eV. Part of that difference is the core's own, and alike in all of the element's crystals."]}, "run_times": {"this_property": ["HSE06 single point (12 atoms, 192 k-points): 52 s on 16 vCPUs (AMD EPYC).", "HSE06 ΔSCF core-level binding energy from a ground state and a spin-polarised core-hole run (36 atoms, 4×4×4 k-mesh): 7.0 min on 32 vCPUs (AMD EPYC).", "r²SCAN single point (12 atoms, 192 k-points): 6 s on 4 vCPUs (AMD EPYC).", "r²SCAN ΔSCF core-level binding energy from a ground state and a spin-polarised core-hole run (36 atoms, 4×4×4 k-mesh): 33 s on 16 vCPUs (AMD EPYC).", "Together these used 4.1 vCPU-hours."]}}